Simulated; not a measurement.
{"formula": "La3Cu3As4", "space_group": "I-43d", "property": "elastic stiffness", "method": {"name": "r²SCAN, from the stresses under strains of about 1% with the atoms relaxed, at 0 K", "program": "dft", "known_error": "In our tests of r²SCAN on semiconductors and insulators without moments, the bulk modulus was typically 6% from the measured one (167 crystals), and the shear modulus 4%, mostly too high (57)."}, "notes": ["The constants are the independent ones, in Voigt's notation.", "The first three moduli are a polycrystal's, as Hill's means of Reuss's and Voigt's bounds, and they give the sound speeds and the Debye temperature. The hydrostatic bulk modulus is a single crystal's, in the limit of zero pressure. The minimum conductivity is Cahill's estimate of what vibrations alone would carry in the same solid fully disordered, at high temperature, and isn't the crystal's.", "An elastically stable crystal can still have unstable vibrations."], "structure": {"cell": {"a": 9.44}, "sites": [["La", "12a", 0.375, 0, 0.25], ["Cu", "12b", 0.875, 0, 0.25], ["As", "16c", 0.0751, 0.0751, 0.0751]], "relaxed_in": "r²SCAN", "starting_structure": "a calculated one from the Open Quantum Materials Database"}, "values": {"bulk_modulus_GPa": 83.2, "shear_modulus_GPa": 46.8, "young_modulus_GPa": 118, "poisson_ratio": 0.26, "elastically_stable": true, "elastic_constants_GPa": {"C11": 152, "C12": 48.7, "C44": 43.8}, "density_g_per_cm3": 7.16, "hydrostatic_bulk_modulus_GPa": 83.2, "bulk_modulus_bounds_GPa": [83.2, 83.2], "shear_modulus_bounds_GPa": [46.7, 47.0], "universal_anisotropy_index": 0.04, "bulk_over_shear_modulus": 1.78, "young_moduli_along_x_y_z_GPa": [129, 129, 129], "linear_compressibilities_along_x_y_z_per_TPa": [4.0, 4.0, 4.0], "longitudinal_sound_speed_km_per_s": 4.51, "transverse_sound_speed_km_per_s": 2.56, "mean_sound_speed_km_per_s": 2.84, "debye_temperature_K": 307, "minimum_lattice_thermal_conductivity_W_per_m_K": 0.7}, "ground_state": {"method": "r²SCAN", "program": "dft", "energy_above_hull_meV_per_atom": 106, "magnetic_order": "none"}, "notes_on_the_results": {"notes": ["The remaining notes are on the crystal's structure and ground state.", "At its size, the gap in r²SCAN is typically 20 to 40% too narrow, by our tests, and can be under half the real one."]}, "run_times": {"this_property": ["r²SCAN relaxation in a fixed cell for the elastic constants, 3 runs (20 atoms, 5×5×5 k-mesh): from 20 s (1 step) to 82 s (4 steps) on 16 vCPUs (Intel Xeon), summing to 2.9 min."]}}